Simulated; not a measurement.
{"material": "BiGaO₃/KSbO₃ on NdGaO₃(001)", "family": "junctions of perovskite oxides", "design": {"substrate": "NdGaO3", "face": "001", "first": "BiGaO3", "second": "KSbO3"}, "junction": "BiGaO₃/KSbO₃ on NdGaO₃(001)", "structure": "perovskite", "substrate": "NdGaO₃", "face": "(001)", "method": {"program": "dft", "version": "0.2.0 for most permittivities and relaxations of superlattices", "settings": "PAW at 520 eV. Each layer is relaxed in r²SCAN as a strained bulk crystal. Its band edges are those of a dielectric-dependent hybrid, which is PBE0 with its share of exact exchange set once to the inverse of the layer's electronic permittivity in r²SCAN. r²SCAN adds the shifts from a finer k-mesh and from spin–orbit coupling. The potentials at the atoms of an r²SCAN superlattice line up the two layers, whose middles are held while the interfaces relax, and the barriers are the mean of its two interfaces'."}, "check_against_measurements": {"summary": "The barrier for holes was compared with five measured junctions (Schafranek et al., 2011; Treske et al., 2015; Baniecki et al., 2017; Kim et al., 2019; Hoffmann et al., 2026), which are too few for a verdict. Two of the five are photoemission values that their authors think 0.3 and 0.4 eV too small, and two more junctions were left out since laboratories disagree. Its mean error was 0.58 eV in a value, more than the measured values' mean size of 0.34 eV, and 0.43 eV in a change between two junctions, which beats predicting no change (0.73 eV) only through one of the five. Two barriers calculated as 1.1 eV were measured as 0.16 and 0.30 eV, and one calculated as −0.54 eV as 0.15 eV. HSE06, which hadn't been chosen beforehand, did better on the same five, with 0.37 eV in a value and 0.16 eV in a change. The barrier for electrons did worse than predicting no change, with a mean error of 1.2 eV on six junctions, whose values were derived from valence offsets and gaps, or from tunnelling fits that their authors call underestimates (Kim et al., 2017 and 2019; Cho et al., 2021). Alloys and the gaps are unchecked.", "properties": {"barrier for holes": {"bar": "missed, with too few cases, an error in a change of 0.43 eV, against a bar of 0.35 and 0.73 for predicting no change, and an error in a value of 0.58 eV, against a bar of 0.17", "least_change_taken_as_resolved": "0.75 eV"}}, "failed": {"barrier for electrons": "an error in a change of 0.83 eV, against a bar of 0.13 and 0.27 for predicting no change"}}, "warnings": "An alloy is one small ordered cell, the interfaces are undoped, and the atoms don't vibrate. Whether a layer could be grown, or would relax its strain, separate or take another structure, is untested. Each bulk layer keeps a centre of inversion, so a ferroelectric is calculated unpolarised. The superlattice's free planes can polarise. In five junctions with a titanate, barring their moves in the plane changed the r²SCAN line-up by up to 0.05 eV. Relaxed in the DFT code's r²SCAN, eleven alloys' lattice constants lay from 0.1% below to 0.8% above the interpolated ones, so an alloy's strains can be out by that much. Two B cations in equal amounts are in rock-salt order, whose gap may be far from a random alloy's. The layers share an AO plane at one interface and a BO₂ plane at the other, and the barriers are the mean of the two. Those planes leave no charge even where the cations' valences differ, so any electron gas is left out.", "definitions": "The barrier for electrons is the second layer's conduction edge less the first's, and that for holes is the first's valence edge less the second's. Of the four methods, the last is the result, and the only one that the check against measurements speaks of. The substrate only sets the lattice in the plane. Strain is positive under tension, against a lattice that in an alloy is interpolated linearly between calculated ones.", "barriers_from_the_first_layer_into_the_second_eV": {"r²SCAN": {"electrons": -3.42, "holes": 0.692}, "HSE06": {"electrons": -3.579, "holes": 1.042}, "dielectric-dependent hybrid": {"electrons": -3.44, "holes": 1.38}, "that hybrid with spin–orbit coupling": {"electrons": -2.726, "holes": 1.343}}, "calculated_alignment": "staggered (type II)", "layers": [{"material": "BiGaO₃", "is_an_ordered_model_of_an_alloy": false, "strains_along_the_cell_vectors_in_the_plane_percent": [-0.27, -0.27], "principal_strains_in_the_plane_percent": [-0.27, -0.27], "strain_along_the_growth_percent": 0.12, "mean_bonds_A": {"Ga–O": 1.995}, "mean_B_O_B_angles_degrees": {"in the plane": 152.0, "across the plane": 152.2}, "electronic_permittivity_r2scan": 6.21, "share_of_exact_exchange": 0.161, "orbitals_of_the_edges_r2scan": {"valence": {"O 2p": 0.822, "Bi 6s": 0.165}, "conduction": {"O 2s": 0.124, "O 2p": 0.191, "Bi 6p": 0.683}}, "gap_eV": {"r²SCAN": 3.318, "HSE06": 3.932, "dielectric-dependent hybrid": 4.004, "that hybrid with spin–orbit coupling": 3.326}, "structure_before_relaxing_A": {"symbols": ["O", "O", "O", "O", "O", "O", "O", "O", "O", "O", "O", "O", "Ga", "Ga", "Ga", "Ga", "Bi", "Bi", "Bi", "Bi"], "cell": [[5.47, 0.0, 0.0], [0.0, 5.47, 0.0], [0.0, 0.0, 7.769756]], "positions": [[1.23075, 1.50425, -0.194243], [3.96575, 1.23075, 0.194243], [1.50425, 4.23925, -0.194243], [4.23925, 3.96575, 0.194243], [0.273501, 0.0, 1.942439], [2.461499, 2.735, 1.942439], [1.23075, 1.50425, 4.079121], [3.96575, 1.23075, 3.690635], [1.50425, 4.23925, 4.079121], [4.23925, 3.96575, 3.690635], [-0.273501, 0.0, 5.827317], [3.008501, 2.735, 5.827317], [0.0, 0.0, 0.0], [2.735, 2.735, 0.0], [0.0, 0.0, 3.884878], [2.735, 2.735, 3.884878], [2.735, 0.0, 1.942439], [0.0, 2.735, 1.942439], [2.735, 0.0, 5.827317], [0.0, 2.735, 5.827317]]}, "structure_after_relaxing_A": {"symbols": ["O", "O", "O", "O", "O", "O", "O", "O", "O", "O", "O", "O", "Ga", "Ga", "Ga", "Ga", "Bi", "Bi", "Bi", "Bi"], "cell": [[5.47, 0.0, 0.0], [0.0, 5.47, 0.0], [0.0, 0.0, 7.76617]], "positions": [[1.111143, 1.606522, 7.43509], [3.846143, 1.128478, 0.331081], [1.623857, 4.341522, 7.43509], [4.358857, 3.863478, 0.331081], [0.467705, 0.112722, 1.941543], [2.267295, 2.847722, 1.941543], [1.111143, 1.606522, 4.214166], [3.846143, 1.128478, 3.552005], [1.623857, 4.341522, 4.214166], [4.358857, 3.863478, 3.552005], [5.002295, -0.112722, 5.824628], [3.202705, 2.622278, 5.824628], [0.0, 0.0, -0.0], [2.735, 2.735, -0.0], [0.0, 0.0, 3.883085], [2.735, 2.735, 3.883085], [2.770814, -0.22067, 1.941543], [-0.035814, 2.51433, 1.941543], [2.699186, 0.22067, 5.824628], [0.035814, 2.95567, 5.824628]]}}, {"material": "KSbO₃", "is_an_ordered_model_of_an_alloy": false, "strains_along_the_cell_vectors_in_the_plane_percent": [-2.43, -2.43], "principal_strains_in_the_plane_percent": [-2.43, -2.43], "strain_along_the_growth_percent": 1.12, "mean_bonds_A": {"Sb–O": 1.962}, "mean_B_O_B_angles_degrees": {"in the plane": 170.3, "across the plane": 179.9}, "electronic_permittivity_r2scan": 4.3, "share_of_exact_exchange": 0.233, "orbitals_of_the_edges_r2scan": {"valence": {"O 2p": 0.999}, "conduction": {"O 2s": 0.169, "O 2p": 0.4, "Sb 5s": 0.421, "K 4s": 0.009}}, "gap_eV": {"r²SCAN": 0.589, "HSE06": 1.395, "dielectric-dependent hybrid": 1.944, "that hybrid with spin–orbit coupling": 1.944}, "structure_before_relaxing_A": {"symbols": ["O", "O", "O", "O", "O", "O", "O", "O", "O", "O", "O", "O", "Sb", "Sb", "Sb", "Sb", "K", "K", "K", "K"], "cell": [[5.47, 0.0, 0.0], [0.0, 5.47, 0.0], [0.0, 0.0, 8.046701]], "positions": [[1.23075, 1.50425, -0.201144], [3.96575, 1.23075, 0.201144], [1.50425, 4.23925, -0.201144], [4.23925, 3.96575, 0.201144], [0.273532, 0.0, 2.011675], [2.461468, 2.735, 2.011675], [1.50425, 1.23075, 4.224495], [4.23925, 1.50425, 3.822206], [1.23075, 3.96575, 4.224495], [3.96575, 4.23925, 3.822206], [-0.273532, 0.0, 6.035026], [3.008532, 2.735, 6.035026], [0.0, 0.0, 0.0], [2.735, 2.735, 0.0], [0.0, 0.0, 4.023351], [2.735, 2.735, 4.023351], [2.735, 0.0, 2.011675], [0.0, 2.735, 2.011675], [2.735, 0.0, 6.035026], [0.0, 2.735, 6.035026]]}, "structure_after_relaxing_A": {"symbols": ["O", "O", "O", "O", "O", "O", "O", "O", "O", "O", "O", "O", "Sb", "Sb", "Sb", "Sb", "K", "K", "K", "K"], "cell": [[5.47, 0.0, 0.0], [0.0, 5.47, 0.0], [0.0, -0.000518, 8.01791]], "positions": [[1.251011, 1.48353, 8.017014], [3.986011, 1.250952, 0.000896], [1.483989, 4.21853, 8.017014], [4.218989, 3.985952, 0.000896], [0.001069, -0.00013, 2.004478], [2.733931, 2.73487, 2.004478], [1.483989, 1.250692, 4.009851], [4.218989, 1.483789, 4.008059], [1.251011, 3.985692, 4.009851], [3.986011, 4.218789, 4.008059], [5.468931, -0.000389, 6.013433], [2.736069, 2.734611, 6.013433], [0.0, 0.0, 0.0], [2.735, 2.735, 0.0], [0.0, -0.000259, 4.008955], [2.735, 2.734741, 4.008955], [2.735326, -0.00013, 2.004478], [-0.000326, 2.73487, 2.004478], [2.734674, -0.000389, 6.013433], [0.000326, 2.734611, 6.013433]]}}], "superlattice": {"thicknesses_A": {"BiGaO₃": 21.4, "KSbO₃": 26.1}, "atoms_held": [1, 3, 6, 8, 11, 14, 17, 20, 23, 26, 29, 31, 34, 36, 39, 42, 45, 48, 51, 53, 56, 59, 63, 66, 70, 73, 76, 79, 82, 85, 89, 92, 95, 98, 102, 105, 108, 111, 115, 118], "structure_before_relaxing_A": {"symbols": ["O", "O", "O", "O", "O", "O", "O", "O", "O", "O", "O", "O", "O", "O", "O", "O", "O", "O", "O", "O", "O", "O", "O", "O", "O", "O", "O", "O", "O", "O", "O", "O", "O", "Ga", "Ga", "Ga", "Ga", "Ga", "Ga", "Ga", "Ga", "Ga", "Ga", "Ga", "Bi", "Bi", "Bi", "Bi", "Bi", "Bi", "Bi", "Bi", "Bi", "Bi", "Bi", "O", "O", "O", "O", "O", "O", "O", "O", "O", "O", "O", "O", "O", "O", "O", "O", "O", "O", "O", "O", "O", "O", "O", "O", "O", "O", "O", "O", "O", "O", "O", "O", "O", "O", "O", "O", "O", "O", "O", "Sb", "Sb", "Sb", "Sb", "Sb", "Sb", "Sb", "Sb", "Sb", "Sb", "Sb", "Sb", "Sb", "K", "K", "K", "K", "K", "K", "K", "K", "K", "K", "K", "K", "K"], "cell": [[5.47, 0.0, 0.0], [0.0, 5.47, 0.0], [0.0, -0.001684, 47.415175]], "positions": [[1.111143, 1.604838, 47.084095], [1.111143, 1.606522, 7.43509], [1.111143, 1.606522, 15.20126], [3.846143, 1.128478, 8.097251], [3.846143, 1.128478, 15.863421], [1.623857, 4.339838, 47.084095], [1.623857, 4.341522, 7.43509], [1.623857, 4.341522, 15.20126], [4.358857, 3.863478, 8.097251], [4.358857, 3.863478, 15.863421], [0.467705, 0.112722, 1.941543], [0.467705, 0.112722, 9.707713], [0.467705, 0.112722, 17.473883], [2.267295, 2.847722, 1.941543], [2.267295, 2.847722, 9.707713], [2.267295, 2.847722, 17.473883], [1.111143, 1.606522, 4.214166], [1.111143, 1.606522, 11.980336], [1.111143, 1.606522, 19.746506], [3.846143, 1.128478, 3.552005], [3.846143, 1.128478, 11.318175], [3.846143, 1.128478, 19.084345], [1.623857, 4.341522, 4.214166], [1.623857, 4.341522, 11.980336], [1.623857, 4.341522, 19.746506], [4.358857, 3.863478, 3.552005], [4.358857, 3.863478, 11.318175], [4.358857, 3.863478, 19.084345], [5.002295, 5.357278, 5.824628], [5.002295, 5.357278, 13.590798], [3.202705, 2.622278, 5.824628], [3.202705, 2.622278, 13.590798], [3.202705, 2.622278, 21.356968], [-0.0, 0.0, -0.0], [-0.0, 0.0, 7.76617], [-0.0, 0.0, 15.53234], [2.735, 2.735, 7.76617], [2.735, 2.735, 15.53234], [-0.0, 0.0, 3.883085], [-0.0, 0.0, 11.649255], [-0.0, 0.0, 19.415425], [2.735, 2.735, 3.883085], [2.735, 2.735, 11.649255], [2.735, 2.735, 19.415425], [2.770814, 5.24933, 1.941543], [2.770814, 5.24933, 9.707713], [2.770814, 5.24933, 17.473883], [5.434186, 2.51433, 1.941543], [5.434186, 2.51433, 9.707713], [5.434186, 2.51433, 17.473883], [2.699186, 0.22067, 5.824628], [2.699186, 0.22067, 13.590798], [0.035814, 2.95567, 5.824628], [0.035814, 2.95567, 13.590798], [0.035814, 2.95567, 21.356968], [1.251011, 1.483919, 23.360549], [1.251011, 1.483401, 31.378459], [1.251011, 1.482883, 39.396369], [3.986011, 1.250823, 23.362341], [3.986011, 1.250305, 31.380251], [3.986011, 1.249787, 39.398161], [3.986011, 1.250952, 0.000896], [1.483989, 4.218919, 23.360549], [1.483989, 4.218401, 31.378459], [1.483989, 4.217883, 39.396369], [4.218989, 3.985823, 23.362341], [4.218989, 3.985305, 31.380251], [4.218989, 3.984787, 39.398161], [4.218989, 3.985952, 0.000896], [0.001069, -0.000259, 25.365923], [0.001069, -0.000777, 33.383833], [0.001069, -0.001295, 41.401743], [2.733931, 2.734741, 25.365923], [2.733931, 2.734223, 33.383833], [2.733931, 2.733705, 41.401743], [1.483989, 1.250563, 27.371296], [1.483989, 1.250045, 35.389206], [1.483989, 1.249527, 43.407116], [4.218989, 1.48366, 27.369504], [4.218989, 1.483142, 35.387414], [4.218989, 1.482624, 43.405324], [1.251011, 3.985563, 27.371296], [1.251011, 3.985045, 35.389206], [1.251011, 3.984527, 43.407116], [3.986011, 4.21866, 27.369504], [3.986011, 4.218142, 35.387414], [3.986011, 4.217624, 43.405324], [5.468931, -0.0, 21.356968], [5.468931, -0.000518, 29.374878], [5.468931, -0.001036, 37.392788], [5.468931, -0.001554, 45.410698], [2.736069, 2.734482, 29.374878], [2.736069, 2.733964, 37.392788], [2.736069, 2.733446, 45.410698], [0.0, -0.000129, 23.361445], [0.0, -0.000647, 31.379355], [0.0, -0.001165, 39.397265], [2.735, 2.734871, 23.361445], [2.735, 2.734353, 31.379355], [2.735, 2.733835, 39.397265], [2.735, 2.735, -0.0], [0.0, -0.000388, 27.3704], [0.0, -0.000906, 35.38831], [0.0, -0.001424, 43.40622], [2.735, 2.734612, 27.3704], [2.735, 2.734094, 35.38831], [2.735, 2.733576, 43.40622], [2.735326, -0.000259, 25.365923], [2.735326, -0.000777, 33.383833], [2.735326, -0.001295, 41.401743], [5.469674, 2.734741, 25.365923], [5.469674, 2.734223, 33.383833], [5.469674, 2.733705, 41.401743], [2.734674, -0.0, 21.356968], [2.734674, -0.000518, 29.374878], [2.734674, -0.001036, 37.392788], [2.734674, -0.001554, 45.410698], [0.000326, 2.734482, 29.374878], [0.000326, 2.733964, 37.392788], [0.000326, 2.733446, 45.410698]]}, "structure_after_relaxing_A": {"symbols": ["O", "O", "O", "O", "O", "O", "O", "O", "O", "O", "O", "O", "O", "O", "O", "O", "O", "O", "O", "O", "O", "O", "O", "O", "O", "O", "O", "O", "O", "O", "O", "O", "O", "Ga", "Ga", "Ga", "Ga", "Ga", "Ga", "Ga", "Ga", "Ga", "Ga", "Ga", "Bi", "Bi", "Bi", "Bi", "Bi", "Bi", "Bi", "Bi", "Bi", "Bi", "Bi", "O", "O", "O", "O", "O", "O", "O", "O", "O", "O", "O", "O", "O", "O", "O", "O", "O", "O", "O", "O", "O", "O", "O", "O", "O", "O", "O", "O", "O", "O", "O", "O", "O", "O", "O", "O", "O", "O", "O", "Sb", "Sb", "Sb", "Sb", "Sb", "Sb", "Sb", "Sb", "Sb", "Sb", "Sb", "Sb", "Sb", "K", "K", "K", "K", "K", "K", "K", "K", "K", "K", "K", "K", "K"], "cell": [[5.47, 0.0, 0.0], [0.0, 5.47, 0.0], [0.0, -0.001684, 47.415175]], "positions": [[1.163394, 1.562803, 47.405308], [1.111143, 1.606522, 7.43509], [1.076765, 1.634173, 15.193806], [3.846143, 1.128478, 8.097251], [3.77922, 1.088529, 15.801996], [1.583628, 4.339672, 47.389689], [1.623857, 4.341522, 7.43509], [1.630599, 4.374735, 15.241357], [4.358857, 3.863478, 8.097251], [4.310113, 3.90131, 15.861301], [0.354147, 0.117356, 1.992826], [0.467705, 0.112722, 9.707713], [0.430072, 0.168176, 17.414726], [2.409175, 2.883912, 1.963788], [2.267295, 2.847722, 9.707713], [2.320495, 2.815335, 17.436321], [1.131927, 1.625331, 4.17558], [1.111143, 1.606522, 11.980336], [1.069493, 1.608878, 19.552129], [3.899263, 1.18452, 3.562049], [3.846143, 1.128478, 11.318175], [3.920915, 1.181388, 19.046501], [1.668206, 4.383912, 4.145034], [1.623857, 4.341522, 11.980336], [1.387057, 4.155987, 19.594145], [4.391927, 3.829067, 3.69673], [4.358857, 3.863478, 11.318175], [4.29261, 3.856946, 19.298829], [5.015595, 5.367885, 5.844028], [5.002295, 5.357278, 13.590798], [3.194396, 2.620906, 5.856251], [3.202705, 2.622278, 13.590798], [2.989401, 2.738053, 21.421225], [-0.004488, -0.039065, -0.173726], [0.0, 0.0, 7.76617], [-0.029785, 0.004447, 15.509107], [2.735, 2.735, 7.76617], [2.748274, 2.736856, 15.523252], [-0.053679, -0.012947, 3.909408], [0.0, -0.0, 11.649255], [-0.000321, 0.024989, 19.395704], [2.764225, 2.73888, 3.930963], [2.735, 2.735, 11.649255], [2.700188, 2.68436, 19.413793], [2.575229, 5.222407, 1.962814], [2.770814, 5.24933, 9.707713], [2.756408, 5.242963, 17.376711], [5.391721, 2.388758, 1.975006], [5.434186, 2.51433, 9.707713], [5.521334, 2.479251, 17.545479], [2.67141, 0.220876, 5.862526], [2.699186, 0.22067, 13.590798], [-0.012376, 2.961343, 5.788952], [0.035814, 2.95567, 13.590798], [0.001266, 3.037099, 21.07662], [1.201073, 1.546459, 23.245193], [1.251011, 1.483401, 31.378459], [1.251611, 1.481719, 39.379579], [3.937944, 1.175641, 23.485104], [3.986011, 1.250305, 31.380251], [3.988757, 1.257354, 39.395233], [3.961849, 1.245929, 0.297119], [1.541958, 4.248873, 23.300345], [1.483989, 4.218401, 31.378459], [1.477934, 4.217466, 39.377498], [4.315028, 3.905973, 23.482382], [4.218989, 3.985305, 31.380251], [4.211769, 3.992547, 39.393167], [4.248984, 3.947378, 0.242529], [0.088739, 0.00213, 25.399409], [0.001069, -0.000777, 33.383833], [0.019296, -0.00055, 41.392191], [2.681197, 2.715629, 25.391493], [2.733931, 2.734223, 33.383833], [2.705812, 2.739435, 41.368392], [1.470122, 1.26566, 27.421852], [1.483989, 1.250045, 35.389206], [1.46926, 1.2728, 43.41134], [4.199914, 1.441522, 27.367623], [4.218989, 1.483142, 35.387414], [4.201355, 1.486077, 43.342917], [1.289614, 4.002332, 27.415853], [1.251011, 3.985045, 35.389206], [1.263606, 3.997607, 43.420416], [4.030445, 4.176111, 27.360226], [3.986011, 4.218142, 35.387414], [3.981025, 4.210042, 43.347289], [5.324833, -0.139077, 21.441267], [5.460485, -0.007316, 29.38541], [5.468931, -0.001036, 37.392788], [5.380928, 0.003846, 45.353421], [2.756864, 2.730794, 29.383342], [2.736069, 2.733964, 37.392788], [2.814275, 2.724533, 45.377902], [0.006451, 0.007784, 23.413113], [0.0, -0.000647, 31.379355], [-0.001249, 0.001416, 39.393475], [2.769879, 2.72516, 23.389799], [2.735, 2.734353, 31.379355], [2.731151, 2.736742, 39.381968], [2.705734, 2.734724, -0.08681], [0.015302, -0.010256, 27.396168], [0.0, -0.000906, 35.38831], [-0.011944, 0.003627, 43.399025], [2.74352, 2.722732, 27.389372], [2.735, 2.734094, 35.38831], [2.732658, 2.738415, 43.350242], [2.750268, -0.030232, 25.418252], [2.735326, -0.000777, 33.383833], [2.729745, 0.006539, 41.384223], [5.490197, 2.713428, 25.417412], [5.469674, 2.734223, 33.383833], [5.466384, 2.740936, 41.384793], [2.713503, 0.071566, 21.282252], [2.743121, -0.009965, 29.382069], [2.734674, -0.001036, 37.392788], [2.726071, 0.019308, 45.377712], [0.004855, 2.72719, 29.381645], [0.000326, 2.733964, 37.392788], [-0.001684, 2.74594, 45.386192]]}}, "run_times": ["r²SCAN relaxation of a strained layer in the DFT code, 4 runs (20 atoms): 29 to 59 s each on 16 vCPUs (AMD EPYC, Intel Xeon).", "r²SCAN bands and permittivity of a strained layer in the DFT code, 2 runs (20 atoms): 119 to 174 s each on 16 vCPUs (Intel Xeon).", "r²SCAN, HSE06, dielectric-dependent hybrid and spin–orbit levels of a strained layer in the DFT code, 2 runs (20 atoms): 110 to 132 s each on 16 vCPUs (AMD EPYC).", "r²SCAN relaxation of the superlattice (120 atoms): 338 s on 16 vCPUs (Intel Xeon)."]}